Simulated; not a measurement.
{"formula": "ZnS", "space_group": "P3m1", "property": "electric field gradients and quadrupole couplings", "method": {"name": "r²SCAN", "program": "dft", "known_error": "In our tests on 74 crystals, 83 quadrupole couplings of various elements lay typically 10% from the measured ones, and within 25% four times in five, though small ones can be far off."}, "notes": ["The gradients are for atoms at rest. Vzz is the tensor's principal value of largest size. A coupling is the size of eQVzz/h, for the isotope's tabulated quadrupole moment Q (Stone, IAEA, INDC(NDS)-0833, 2021). A site's number counts its element's sites in the structure's order.", "The remaining notes are on the crystal's structure and ground state.", "The gap in r²SCAN is typically 20 to 30% too narrow, by our tests."], "values": {"sites": {"Zn1": {"Vzz_1e21_V_per_m2": 0.047, "asymmetry": 0.0, "Vzz_axis": "along c (towards a neighbouring S)", "isotope": "67Zn", "quadrupole_coupling_size_MHz": 0.137, "highest_NQR_line_MHz": 0.041}, "Zn2": {"Vzz_1e21_V_per_m2": 0.063, "asymmetry": 0.0, "Vzz_axis": "along c (towards a neighbouring S)", "isotope": "67Zn", "quadrupole_coupling_size_MHz": 0.187, "highest_NQR_line_MHz": 0.056}, "Zn3": {"Vzz_1e21_V_per_m2": 0.032, "asymmetry": 0.0, "Vzz_axis": "along c (towards a neighbouring S)", "isotope": "67Zn", "quadrupole_coupling_size_MHz": 0.093, "highest_NQR_line_MHz": 0.028}, "Zn4": {"Vzz_1e21_V_per_m2": -0.07, "asymmetry": 0.0, "Vzz_axis": "along c (towards a neighbouring S)", "isotope": "67Zn", "quadrupole_coupling_size_MHz": 0.206, "highest_NQR_line_MHz": 0.062}, "Zn5": {"Vzz_1e21_V_per_m2": 0.016, "asymmetry": 0.0, "Vzz_axis": "along c (towards a neighbouring S)", "isotope": "67Zn", "quadrupole_coupling_size_MHz": 0.048, "highest_NQR_line_MHz": 0.014}, "Zn6": {"Vzz_1e21_V_per_m2": -0.071, "asymmetry": 0.0, "Vzz_axis": "along c (towards a neighbouring S)", "isotope": "67Zn", "quadrupole_coupling_size_MHz": 0.21, "highest_NQR_line_MHz": 0.063}, "Zn7": {"Vzz_1e21_V_per_m2": 0.047, "asymmetry": 0.0, "Vzz_axis": "along c (towards a neighbouring S)", "isotope": "67Zn", "quadrupole_coupling_size_MHz": 0.138, "highest_NQR_line_MHz": 0.041}, "Zn8": {"Vzz_1e21_V_per_m2": 0.032, "asymmetry": 0.0, "Vzz_axis": "along c (towards a neighbouring S)", "isotope": "67Zn", "quadrupole_coupling_size_MHz": 0.095, "highest_NQR_line_MHz": 0.029}, "Zn9": {"Vzz_1e21_V_per_m2": 0.047, "asymmetry": 0.0, "Vzz_axis": "along c (towards a neighbouring S)", "isotope": "67Zn", "quadrupole_coupling_size_MHz": 0.138, "highest_NQR_line_MHz": 0.041}, "Zn10": {"Vzz_1e21_V_per_m2": 0.034, "asymmetry": 0.0, "Vzz_axis": "along c (towards a neighbouring S)", "isotope": "67Zn", "quadrupole_coupling_size_MHz": 0.1, "highest_NQR_line_MHz": 0.03}, "Zn11": {"Vzz_1e21_V_per_m2": -0.069, "asymmetry": 0.0, "Vzz_axis": "along c (towards a neighbouring S)", "isotope": "67Zn", "quadrupole_coupling_size_MHz": 0.204, "highest_NQR_line_MHz": 0.061}, "Zn12": {"Vzz_1e21_V_per_m2": 0.015, "asymmetry": 0.0, "Vzz_axis": "along c (towards a neighbouring S)", "isotope": "67Zn", "quadrupole_coupling_size_MHz": 0.046, "highest_NQR_line_MHz": 0.014}, "Zn13": {"Vzz_1e21_V_per_m2": 0.014, "asymmetry": 0.0, "Vzz_axis": "along c (towards a neighbouring S)", "isotope": "67Zn", "quadrupole_coupling_size_MHz": 0.042, "highest_NQR_line_MHz": 0.012}, "Zn14": {"Vzz_1e21_V_per_m2": -0.071, "asymmetry": 0.0, "Vzz_axis": "along c (towards a neighbouring S)", "isotope": "67Zn", "quadrupole_coupling_size_MHz": 0.208, "highest_NQR_line_MHz": 0.062}, "S1": {"Vzz_1e21_V_per_m2": 0.088, "asymmetry": 0.0, "isotope": "33S", "quadrupole_coupling_size_MHz": 0.148, "highest_NQR_line_MHz": 0.074}, "S2": {"Vzz_1e21_V_per_m2": 0.079, "asymmetry": 0.0, "isotope": "33S", "quadrupole_coupling_size_MHz": 0.132, "highest_NQR_line_MHz": 0.066}, "S3": {"Vzz_1e21_V_per_m2": 0.2, "asymmetry": 0.0, "isotope": "33S", "quadrupole_coupling_size_MHz": 0.34, "highest_NQR_line_MHz": 0.17}, "S4": {"Vzz_1e21_V_per_m2": 0.006, "asymmetry": 0.0, "isotope": "33S", "quadrupole_coupling_size_MHz": 0.011, "highest_NQR_line_MHz": 0.005}, "S5": {"Vzz_1e21_V_per_m2": 0.015, "asymmetry": 0.0, "isotope": "33S", "quadrupole_coupling_size_MHz": 0.024, "highest_NQR_line_MHz": 0.012}, "S6": {"Vzz_1e21_V_per_m2": 0.2, "asymmetry": 0.0, "isotope": "33S", "quadrupole_coupling_size_MHz": 0.339, "highest_NQR_line_MHz": 0.17}, "S7": {"Vzz_1e21_V_per_m2": 0.015, "asymmetry": 0.0, "isotope": "33S", "quadrupole_coupling_size_MHz": 0.025, "highest_NQR_line_MHz": 0.013}, "S8": {"Vzz_1e21_V_per_m2": 0.081, "asymmetry": 0.0, "isotope": "33S", "quadrupole_coupling_size_MHz": 0.136, "highest_NQR_line_MHz": 0.068}, "S9": {"Vzz_1e21_V_per_m2": 0.015, "asymmetry": 0.0, "isotope": "33S", "quadrupole_coupling_size_MHz": 0.026, "highest_NQR_line_MHz": 0.013}, "S10": {"Vzz_1e21_V_per_m2": 0.08, "asymmetry": 0.0, "isotope": "33S", "quadrupole_coupling_size_MHz": 0.135, "highest_NQR_line_MHz": 0.067}, "S11": {"Vzz_1e21_V_per_m2": 0.2, "asymmetry": 0.0, "isotope": "33S", "quadrupole_coupling_size_MHz": 0.339, "highest_NQR_line_MHz": 0.17}, "S12": {"Vzz_1e21_V_per_m2": 0.006, "asymmetry": 0.0, "isotope": "33S", "quadrupole_coupling_size_MHz": 0.0099, "highest_NQR_line_MHz": 0.005}, "S13": {"Vzz_1e21_V_per_m2": 0.006, "asymmetry": 0.0, "isotope": "33S", "quadrupole_coupling_size_MHz": 0.011, "highest_NQR_line_MHz": 0.005}, "S14": {"Vzz_1e21_V_per_m2": 0.2, "asymmetry": 0.0, "isotope": "33S", "quadrupole_coupling_size_MHz": 0.338, "highest_NQR_line_MHz": 0.169}}}, "structure": {"cell": {"a": 3.81, "c": 43.599}, "sites": [["Zn", "1a", 0, 0, 0], ["Zn", "1a", 0, 0, 0.1429], ["Zn", "1a", 0, 0, 0.2859], ["Zn", "1a", 0, 0, 0.5001], ["Zn", "1a", 0, 0, 0.7143], ["Zn", "1b", "1/3", "2/3", 0.2144], ["Zn", "1b", "1/3", "2/3", 0.4286], ["Zn", "1b", "1/3", "2/3", 0.5716], ["Zn", "1b", "1/3", "2/3", 0.7857], ["Zn", "1b", "1/3", "2/3", 0.9287], ["Zn", "1c", "2/3", "1/3", 0.0715], ["Zn", "1c", "2/3", "1/3", 0.3573], ["Zn", "1c", "2/3", "1/3", 0.643], ["Zn", "1c", "2/3", "1/3", 0.8572], ["S", "1a", 0, 0, 0.0894], ["S", "1a", 0, 0, 0.2324], ["S", "1a", 0, 0, 0.4465], ["S", "1a", 0, 0, 0.6608], ["S", "1a", 0, 0, 0.9465], ["S", "1b", "1/3", "2/3", 0.1608], ["S", "1b", "1/3", "2/3", 0.3751], ["S", "1b", "1/3", "2/3", 0.5181], ["S", "1b", "1/3", "2/3", 0.7322], ["S", "1b", "1/3", "2/3", 0.8751], ["S", "1c", "2/3", "1/3", 0.0179], ["S", "1c", "2/3", "1/3", 0.3037], ["S", "1c", "2/3", "1/3", 0.5894], ["S", "1c", "2/3", "1/3", 0.8036]], "relaxed_in": "r²SCAN", "starting_structure": "a calculated one from the Materials Project"}, "ground_state": {"method": "r²SCAN", "program": "dft", "energy_above_hull_meV_per_atom": 0, "magnetic_order": "none"}, "run_times": {"this_property": ["r²SCAN single point with electric field gradients (28 atoms, 100 k-points): 16 s on 16 vCPUs (AMD EPYC)."]}}